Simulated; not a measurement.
{"material": "YScO₃/KTaO₃ on KTaO₃(001)", "family": "junctions of perovskite oxides", "design": {"substrate": "KTaO3", "face": "001", "first": "YScO3", "second": "KTaO3"}, "junction": "YScO₃/KTaO₃ on KTaO₃(001)", "structure": "perovskite", "substrate": "KTaO₃", "face": "(001)", "method": {"program": "dft", "version": "0.2.0 for most permittivities and relaxations of superlattices", "settings": "PAW at 520 eV. Each layer is relaxed in r²SCAN as a strained bulk crystal. Its band edges are those of a dielectric-dependent hybrid, which is PBE0 with its share of exact exchange set once to the inverse of the layer's electronic permittivity in r²SCAN. r²SCAN adds the shifts from a finer k-mesh and from spin–orbit coupling. The potentials at the atoms of an r²SCAN superlattice line up the two layers, whose middles are held while the interfaces relax, and the barriers are the mean of its two interfaces'."}, "check_against_measurements": {"summary": "The barrier for holes was compared with five measured junctions (Schafranek et al., 2011; Treske et al., 2015; Baniecki et al., 2017; Kim et al., 2019; Hoffmann et al., 2026), which are too few for a verdict. Two of the five are photoemission values that their authors think 0.3 and 0.4 eV too small, and two more junctions were left out since laboratories disagree. Its mean error was 0.58 eV in a value, more than the measured values' mean size of 0.34 eV, and 0.43 eV in a change between two junctions, which beats predicting no change (0.73 eV) only through one of the five. Two barriers calculated as 1.1 eV were measured as 0.16 and 0.30 eV, and one calculated as −0.54 eV as 0.15 eV. HSE06, which hadn't been chosen beforehand, did better on the same five, with 0.37 eV in a value and 0.16 eV in a change. The barrier for electrons did worse than predicting no change, with a mean error of 1.2 eV on six junctions, whose values were derived from valence offsets and gaps, or from tunnelling fits that their authors call underestimates (Kim et al., 2017 and 2019; Cho et al., 2021). Alloys and the gaps are unchecked.", "properties": {"barrier for holes": {"bar": "missed, with too few cases, an error in a change of 0.43 eV, against a bar of 0.35 and 0.73 for predicting no change, and an error in a value of 0.58 eV, against a bar of 0.17", "least_change_taken_as_resolved": "0.75 eV"}}, "failed": {"barrier for electrons": "an error in a change of 0.83 eV, against a bar of 0.13 and 0.27 for predicting no change"}}, "warnings": "An alloy is one small ordered cell, the interfaces are undoped, and the atoms don't vibrate. Whether a layer could be grown, or would relax its strain, separate or take another structure, is untested. Each bulk layer keeps a centre of inversion, so a ferroelectric is calculated unpolarised. The superlattice's free planes can polarise. In five junctions with a titanate, barring their moves in the plane changed the r²SCAN line-up by up to 0.05 eV. Relaxed in the DFT code's r²SCAN, eleven alloys' lattice constants lay from 0.1% below to 0.8% above the interpolated ones, so an alloy's strains can be out by that much. Two B cations in equal amounts are in rock-salt order, whose gap may be far from a random alloy's. The layers share an AO plane at one interface and a BO₂ plane at the other, and the barriers are the mean of the two. Those planes leave no charge even where the cations' valences differ, so any electron gas is left out.", "definitions": "The barrier for electrons is the second layer's conduction edge less the first's, and that for holes is the first's valence edge less the second's. Of the four methods, the last is the result, and the only one that the check against measurements speaks of. The substrate only sets the lattice in the plane. Strain is positive under tension, against a lattice that in an alloy is interpolated linearly between calculated ones.", "barriers_from_the_first_layer_into_the_second_eV": {"r²SCAN": {"electrons": -2.312, "holes": 0.188}, "HSE06": {"electrons": -2.602, "holes": 0.191}, "dielectric-dependent hybrid": {"electrons": -2.651, "holes": 0.042}, "that hybrid with spin–orbit coupling": {"electrons": -2.798, "holes": 0.044}}, "calculated_alignment": "between straddling and staggered, as one barrier is under 0.1 eV", "layers": [{"material": "YScO₃", "is_an_ordered_model_of_an_alloy": false, "strains_along_the_cell_vectors_in_the_plane_percent": [1.24, 1.24], "principal_strains_in_the_plane_percent": [1.24, 1.24], "strain_along_the_growth_percent": -0.86, "mean_bonds_A": {"Sc–O": 2.11}, "mean_B_O_B_angles_degrees": {"in the plane": 141.9, "across the plane": 135.8}, "electronic_permittivity_r2scan": 4.36, "share_of_exact_exchange": 0.229, "orbitals_of_the_edges_r2scan": {"valence": {"O 2p": 0.988, "Y 4d": 0.007}, "conduction": {"O 2p": 0.058, "Sc 3d": 0.815, "Y 4d": 0.127}}, "gap_eV": {"r²SCAN": 4.75, "HSE06": 5.99, "dielectric-dependent hybrid": 6.531, "that hybrid with spin–orbit coupling": 6.529}, "structure_before_relaxing_A": {"symbols": ["O", "O", "O", "O", "O", "O", "O", "O", "O", "O", "O", "O", "Sc", "Sc", "Sc", "Sc", "Y", "Y", "Y", "Y"], "cell": [[5.643, 0.0, 0.0], [0.0, 5.643, 0.0], [0.0, 0.0, 7.825024]], "positions": [[1.269675, 1.551825, -0.195621], [4.091175, 1.269675, 0.195621], [1.551825, 4.373325, -0.195621], [4.373325, 4.091175, 0.195621], [0.282156, 0.0, 1.956256], [2.539344, 2.8215, 1.956256], [1.269675, 1.551825, 4.108133], [4.091175, 1.269675, 3.716891], [1.551825, 4.373325, 4.108133], [4.373325, 4.091175, 3.716891], [-0.282156, 0.0, 5.868768], [3.103656, 2.8215, 5.868768], [0.0, 0.0, 0.0], [2.8215, 2.8215, 0.0], [0.0, 0.0, 3.912512], [2.8215, 2.8215, 3.912512], [2.8215, 0.0, 1.956256], [0.0, 2.8215, 1.956256], [2.8215, 0.0, 5.868768], [0.0, 2.8215, 5.868768]]}, "structure_after_relaxing_A": {"symbols": ["O", "O", "O", "O", "O", "O", "O", "O", "O", "O", "O", "O", "Sc", "Sc", "Sc", "Sc", "Y", "Y", "Y", "Y"], "cell": [[5.643, 0.0, 0.0], [0.0, 5.643, 0.0], [0.0, 0.0, 7.814921]], "positions": [[1.086012, 1.742272, 7.306112], [3.907512, 1.079228, 0.508809], [1.735488, 4.563772, 7.306112], [4.556988, 3.900728, 0.508809], [0.724541, 0.324503, 1.95373], [2.096959, 3.146003, 1.95373], [1.086012, 1.742272, 4.41627], [3.907512, 1.079228, 3.398651], [1.735488, 4.563772, 4.41627], [4.556988, 3.900728, 3.398651], [4.918459, -0.324503, 5.861191], [3.546041, 2.496997, 5.861191], [-0.0, 0.0, -0.0], [2.8215, 2.8215, -0.0], [0.0, 0.0, 3.907461], [2.8215, 2.8215, 3.907461], [2.890816, -0.313159, 1.95373], [-0.069316, 2.508341, 1.95373], [2.752184, 0.313159, 5.861191], [0.069316, 3.134659, 5.861191]]}}, {"material": "KTaO₃", "is_an_ordered_model_of_an_alloy": false, "strains_along_the_cell_vectors_in_the_plane_percent": [0.0, 0.0], "principal_strains_in_the_plane_percent": [0.0, 0.0], "strain_along_the_growth_percent": -0.0, "mean_bonds_A": {"Ta–O": 1.995}, "mean_B_O_B_angles_degrees": {"in the plane": 180.0, "across the plane": 180.0}, "electronic_permittivity_r2scan": 4.91, "share_of_exact_exchange": 0.204, "orbitals_of_the_edges_r2scan": {"valence": {"O 2p": 1.0}, "conduction": {"Ta 5d": 1.0}}, "gap_eV": {"r²SCAN": 2.626, "HSE06": 3.579, "dielectric-dependent hybrid": 3.922, "that hybrid with spin–orbit coupling": 3.775}, "structure_before_relaxing_A": {"symbols": ["O", "O", "O", "O", "O", "O", "O", "O", "O", "O", "O", "O", "Ta", "Ta", "Ta", "Ta", "K", "K", "K", "K"], "cell": [[5.643, 0.0, 0.0], [0.0, 5.643, 0.0], [0.0, 0.0, 7.98]], "positions": [[1.269675, 1.551825, -0.19951], [4.091175, 1.269675, 0.19951], [1.551825, 4.373325, -0.19951], [4.373325, 4.091175, 0.19951], [0.282136, 0.0, 1.995], [2.539364, 2.8215, 1.995], [1.269675, 1.551825, 4.18951], [4.091175, 1.269675, 3.79049], [1.551825, 4.373325, 4.18951], [4.373325, 4.091175, 3.79049], [-0.282136, 0.0, 5.985], [3.103636, 2.8215, 5.985], [0.0, 0.0, 0.0], [2.8215, 2.8215, 0.0], [0.0, 0.0, 3.99], [2.8215, 2.8215, 3.99], [2.8215, 0.0, 1.995], [0.0, 2.8215, 1.995], [2.8215, 0.0, 5.985], [0.0, 2.8215, 5.985]]}, "structure_after_relaxing_A": {"symbols": ["O", "O", "O", "O", "O", "O", "O", "O", "O", "O", "O", "O", "Ta", "Ta", "Ta", "Ta", "K", "K", "K", "K"], "cell": [[5.643, 0.0, 0.0], [0.0, 5.643, 0.0], [0.0, 0.0, 7.979833]], "positions": [[1.410542, 1.410984, 7.979311], [4.232042, 1.410516, 0.000522], [1.410958, 4.232484, 7.979311], [4.232458, 4.232016, 0.000522], [0.000791, -5.2e-05, 1.994958], [2.820709, 2.821448, 1.994958], [1.410542, 1.410984, 3.990439], [4.232042, 1.410516, 3.989395], [1.410958, 4.232484, 3.990439], [4.232458, 4.232016, 3.989395], [5.642209, 5.2e-05, 5.984875], [2.822291, 2.821552, 5.984875], [0.0, -0.0, 0.0], [2.8215, 2.8215, 0.0], [0.0, -0.0, 3.989917], [2.8215, 2.8215, 3.989917], [2.821659, -0.000217, 1.994958], [-0.000159, 2.821283, 1.994958], [2.821341, 0.000217, 5.984875], [0.000159, 2.821717, 5.984875]]}}], "superlattice": {"thicknesses_A": {"KTaO₃": 21.9, "YScO₃": 25.4}, "atoms_held": [1, 3, 6, 8, 11, 14, 17, 20, 23, 26, 29, 31, 34, 36, 39, 42, 45, 48, 51, 53, 56, 59, 63, 66, 70, 73, 76, 79, 82, 85, 89, 92, 95, 98, 102, 105, 108, 111, 115, 118], "structure_before_relaxing_A": {"symbols": ["O", "O", "O", "O", "O", "O", "O", "O", "O", "O", "O", "O", "O", "O", "O", "O", "O", "O", "O", "O", "O", "O", "O", "O", "O", "O", "O", "O", "O", "O", "O", "O", "O", "Ta", "Ta", "Ta", "Ta", "Ta", "Ta", "Ta", "Ta", "Ta", "Ta", "Ta", "K", "K", "K", "K", "K", "K", "K", "K", "K", "K", "K", "O", "O", "O", "O", "O", "O", "O", "O", "O", "O", "O", "O", "O", "O", "O", "O", "O", "O", "O", "O", "O", "O", "O", "O", "O", "O", "O", "O", "O", "O", "O", "O", "O", "O", "O", "O", "O", "O", "O", "Sc", "Sc", "Sc", "Sc", "Sc", "Sc", "Sc", "Sc", "Sc", "Sc", "Sc", "Sc", "Sc", "Y", "Y", "Y", "Y", "Y", "Y", "Y", "Y", "Y", "Y", "Y", "Y", "Y"], "cell": [[5.643, 0.0, 0.0], [0.0, 5.643, 0.0], [0.0, 0.0, 47.343034]], "positions": [[1.410542, 1.410984, 47.342512], [1.410542, 1.410984, 7.979311], [1.410542, 1.410984, 15.959144], [4.232042, 1.410516, 7.980355], [4.232042, 1.410516, 15.960188], [1.410958, 4.232484, 47.342512], [1.410958, 4.232484, 7.979311], [1.410958, 4.232484, 15.959144], [4.232458, 4.232016, 7.980355], [4.232458, 4.232016, 15.960188], [0.000791, 5.642948, 1.994958], [0.000791, 5.642948, 9.974791], [0.000791, 5.642948, 17.954624], [2.820709, 2.821448, 1.994958], [2.820709, 2.821448, 9.974791], [2.820709, 2.821448, 17.954624], [1.410542, 1.410984, 3.990439], [1.410542, 1.410984, 11.970272], [1.410542, 1.410984, 19.950105], [4.232042, 1.410516, 3.989395], [4.232042, 1.410516, 11.969228], [4.232042, 1.410516, 19.949061], [1.410958, 4.232484, 3.990439], [1.410958, 4.232484, 11.970272], [1.410958, 4.232484, 19.950105], [4.232458, 4.232016, 3.989395], [4.232458, 4.232016, 11.969228], [4.232458, 4.232016, 19.949061], [5.642209, 5.2e-05, 5.984875], [5.642209, 5.2e-05, 13.964708], [2.822291, 2.821552, 5.984875], [2.822291, 2.821552, 13.964708], [2.822291, 2.821552, 21.944541], [-0.0, -0.0, -0.0], [-0.0, -0.0, 7.979833], [-0.0, -0.0, 15.959666], [2.8215, 2.8215, 7.979833], [2.8215, 2.8215, 15.959666], [-0.0, -0.0, 3.989917], [-0.0, -0.0, 11.96975], [-0.0, -0.0, 19.949583], [2.8215, 2.8215, 3.989917], [2.8215, 2.8215, 11.96975], [2.8215, 2.8215, 19.949583], [2.821659, 5.642783, 1.994958], [2.821659, 5.642783, 9.974791], [2.821659, 5.642783, 17.954624], [5.642841, 2.821283, 1.994958], [5.642841, 2.821283, 9.974791], [5.642841, 2.821283, 17.954624], [2.821341, 0.000217, 5.984875], [2.821341, 0.000217, 13.964708], [0.000159, 2.821717, 5.984875], [0.000159, 2.821717, 13.964708], [0.000159, 2.821717, 21.944541], [1.086012, 1.742272, 23.389462], [1.086012, 1.742272, 31.204383], [1.086012, 1.742272, 39.019304], [3.907512, 1.079228, 24.40708], [3.907512, 1.079228, 32.222001], [3.907512, 1.079228, 40.036922], [3.907512, 1.079228, 0.508809], [1.735488, 4.563772, 23.389462], [1.735488, 4.563772, 31.204383], [1.735488, 4.563772, 39.019304], [4.556988, 3.900728, 24.40708], [4.556988, 3.900728, 32.222001], [4.556988, 3.900728, 40.036922], [4.556988, 3.900728, 0.508809], [0.724541, 0.324503, 25.852001], [0.724541, 0.324503, 33.666922], [0.724541, 0.324503, 41.481843], [2.096959, 3.146003, 25.852001], [2.096959, 3.146003, 33.666922], [2.096959, 3.146003, 41.481843], [1.086012, 1.742272, 28.314541], [1.086012, 1.742272, 36.129462], [1.086012, 1.742272, 43.944383], [3.907512, 1.079228, 27.296922], [3.907512, 1.079228, 35.111843], [3.907512, 1.079228, 42.926764], [1.735488, 4.563772, 28.314541], [1.735488, 4.563772, 36.129462], [1.735488, 4.563772, 43.944383], [4.556988, 3.900728, 27.296922], [4.556988, 3.900728, 35.111843], [4.556988, 3.900728, 42.926764], [4.918459, 5.318497, 21.944541], [4.918459, 5.318497, 29.759462], [4.918459, 5.318497, 37.574383], [4.918459, 5.318497, 45.389304], [3.546041, 2.496997, 29.759462], [3.546041, 2.496997, 37.574383], [3.546041, 2.496997, 45.389304], [-0.0, -0.0, 23.898271], [-0.0, -0.0, 31.713192], [-0.0, -0.0, 39.528113], [2.8215, 2.8215, 23.898271], [2.8215, 2.8215, 31.713192], [2.8215, 2.8215, 39.528113], [2.8215, 2.8215, -0.0], [-0.0, -0.0, 27.805732], [-0.0, -0.0, 35.620653], [-0.0, -0.0, 43.435574], [2.8215, 2.8215, 27.805732], [2.8215, 2.8215, 35.620653], [2.8215, 2.8215, 43.435574], [2.890816, 5.329841, 25.852001], [2.890816, 5.329841, 33.666922], [2.890816, 5.329841, 41.481843], [5.573684, 2.508341, 25.852001], [5.573684, 2.508341, 33.666922], [5.573684, 2.508341, 41.481843], [2.752184, 0.313159, 21.944541], [2.752184, 0.313159, 29.759462], [2.752184, 0.313159, 37.574383], [2.752184, 0.313159, 45.389304], [0.069316, 3.134659, 29.759462], [0.069316, 3.134659, 37.574383], [0.069316, 3.134659, 45.389304]]}, "structure_after_relaxing_A": {"symbols": ["O", "O", "O", "O", "O", "O", "O", "O", "O", "O", "O", "O", "O", "O", "O", "O", "O", "O", "O", "O", "O", "O", "O", "O", "O", "O", "O", "O", "O", "O", "O", "O", "O", "Ta", "Ta", "Ta", "Ta", "Ta", "Ta", "Ta", "Ta", "Ta", "Ta", "Ta", "K", "K", "K", "K", "K", "K", "K", "K", "K", "K", "K", "O", "O", "O", "O", "O", "O", "O", "O", "O", "O", "O", "O", "O", "O", "O", "O", "O", "O", "O", "O", "O", "O", "O", "O", "O", "O", "O", "O", "O", "O", "O", "O", "O", "O", "O", "O", "O", "O", "O", "Sc", "Sc", "Sc", "Sc", "Sc", "Sc", "Sc", "Sc", "Sc", "Sc", "Sc", "Sc", "Sc", "Y", "Y", "Y", "Y", "Y", "Y", "Y", "Y", "Y", "Y", "Y", "Y", "Y"], "cell": [[5.643, 0.0, 0.0], [0.0, 5.643, 0.0], [0.0, 0.0, 47.343034]], "positions": [[1.11902, 1.531192, 46.839003], [1.410542, 1.410984, 7.979311], [1.405839, 1.411217, 15.924333], [4.232042, 1.410516, 7.980355], [4.23051, 1.413537, 15.980024], [1.569061, 4.468846, 46.817294], [1.410958, 4.232484, 7.979311], [1.407453, 4.232882, 15.931443], [4.232458, 4.232016, 7.980355], [4.227051, 4.233706, 15.989827], [0.123978, 5.642676, 1.947198], [0.000791, 5.642948, 9.974791], [0.088841, 5.645849, 17.953323], [2.725091, 2.820736, 2.05468], [2.820709, 2.821448, 9.974791], [2.710927, 2.795949, 17.94493], [1.410934, 1.382703, 4.037324], [1.410542, 1.410984, 11.970272], [1.470346, 1.325471, 20.184806], [4.242205, 1.388159, 3.967597], [4.232042, 1.410516, 11.969228], [4.22681, 1.382251, 19.790257], [1.399653, 4.22032, 4.038411], [1.410958, 4.232484, 11.970272], [1.469141, 4.269256, 20.116476], [4.242627, 4.226536, 3.968598], [4.232458, 4.232016, 11.969228], [4.265648, 4.199752, 19.78215], [5.626775, -0.006908, 5.985316], [5.642209, 5.2e-05, 13.964708], [2.836579, 2.816403, 6.005194], [2.822291, 2.821552, 13.964708], [3.132102, 2.679059, 21.824736], [-0.102173, -0.002804, 0.012755], [0.0, 0.0, 7.979833], [0.010056, -0.000867, 15.956871], [2.8215, 2.8215, 7.979833], [2.817248, 2.818845, 15.951055], [0.015815, -0.037043, 4.02528], [0.0, 0.0, 11.96975], [-0.025296, 0.075311, 19.960975], [2.825099, 2.78315, 3.963506], [2.8215, 2.8215, 11.96975], [2.860439, 2.928981, 19.939276], [2.802456, 5.589434, 2.070665], [2.821659, 5.642783, 9.974791], [2.81873, 5.664368, 17.922546], [5.659089, 2.763615, 2.065188], [5.642841, 2.821283, 9.974791], [5.64864, 2.834368, 17.918258], [2.827445, -0.013312, 5.99537], [2.821341, 0.000217, 13.964708], [0.000259, 2.807562, 5.994977], [0.000159, 2.821717, 13.964708], [0.042024, 2.948175, 21.956516], [1.360462, 1.571826, 23.536067], [1.086012, 1.742272, 31.204383], [1.083546, 1.749211, 39.014684], [4.043831, 1.122982, 24.230323], [3.907512, 1.079228, 32.222001], [3.911547, 1.096243, 40.033308], [3.949711, 1.022914, 0.068828], [1.954378, 4.658382, 23.508519], [1.735488, 4.563772, 31.204383], [1.72768, 4.568121, 39.011665], [4.584333, 3.964138, 24.491047], [4.556988, 3.900728, 32.222001], [4.539417, 3.924334, 40.052907], [4.612296, 3.915127, 0.062797], [0.760898, 0.301594, 25.88127], [0.724541, 0.324503, 33.666922], [0.737662, 0.341637, 41.458987], [2.128906, 3.178661, 25.872866], [2.096959, 3.146003, 33.666922], [2.084365, 3.158201, 41.463246], [1.13531, 1.729464, 28.322505], [1.086012, 1.742272, 36.129462], [1.085372, 1.747993, 43.941932], [3.975009, 1.116565, 27.201435], [3.907512, 1.079228, 35.111843], [3.922201, 1.088531, 42.907343], [1.746941, 4.546185, 28.358731], [1.735488, 4.563772, 36.129462], [1.77234, 4.597789, 43.900167], [4.619143, 3.881759, 27.35144], [4.556988, 3.900728, 35.111843], [4.585216, 3.890567, 42.957934], [5.157095, 5.607849, 21.853492], [4.919641, 5.331956, 29.762087], [4.918459, 5.318497, 37.574383], [5.00736, 5.391811, 45.347058], [3.565424, 2.486984, 29.762126], [3.546041, 2.496997, 37.574383], [3.45938, 2.540856, 45.336409], [0.150162, -0.049691, 23.926135], [0.0, 0.0, 31.713192], [-0.001815, 0.008527, 39.515841], [2.838333, 2.86919, 23.954488], [2.8215, 2.8215, 31.713192], [2.814896, 2.829347, 39.519878], [2.866035, 2.863442, -0.008075], [0.033179, -0.001971, 27.811044], [0.0, 0.0, 35.620653], [0.031607, 0.007141, 43.390791], [2.858384, 2.843593, 27.815331], [2.8215, 2.8215, 35.620653], [2.799778, 2.830988, 43.406031], [2.957086, 5.374031, 25.758911], [2.890816, 5.329841, 33.666922], [2.895532, 5.339504, 41.472954], [5.608617, 2.501889, 25.871482], [5.573684, 2.508341, 33.666922], [5.559142, 2.514299, 41.470608], [2.873363, 0.419, 22.140083], [2.748249, 0.316533, 29.777395], [2.752184, 0.313159, 37.574383], [2.742179, 0.334513, 45.38523], [0.086568, 3.142508, 29.737937], [0.069316, 3.134659, 37.574383], [0.006152, 3.126503, 45.37341]]}}, "run_times": ["r²SCAN relaxation of a strained layer in the DFT code, 4 runs (20 atoms): 20 to 103 s each on 16 vCPUs (AMD EPYC, Intel Xeon).", "r²SCAN bands and permittivity of a strained layer in the DFT code, 2 runs (20 atoms): 50 to 93 s each on 16 vCPUs (AMD EPYC, Intel Xeon).", "r²SCAN, HSE06, dielectric-dependent hybrid and spin–orbit levels of a strained layer in the DFT code, 2 runs (20 atoms): 105 s each on 16 vCPUs (AMD EPYC).", "r²SCAN relaxation of the superlattice (120 atoms): 373 s on 16 vCPUs (Intel Xeon)."]}